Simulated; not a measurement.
{"formula": "BaCo(PO4)2", "space_group": "R-3", "property": "dielectric response", "method": {"name": "r²SCAN+U (U = 2.3 eV on Co) finite displacements for the vibrations and the Born charges, by forces and Berry phases, and HSE06 perturbation theory for the electronic permittivity, at 0 K, in its magnetic order and averaged over that order's domains", "program": "dft", "known_error": "In our tests of this method on magnetic insulators in which HSE06 gave a value, most of them with a U, the electronic permittivity was typically 5% from the measured one (12 crystals, whose mean errors reached 10%), and the static one typically 7% (15, many measured at room temperature, whose mean errors reached 21%)."}, "notes": ["Perturbation theory here doesn't take r²SCAN with spin, so the electronic permittivity is HSE06's, on the same structure.", "The indices and the reflectance, at normal incidence, hold well below the gap and above the vibrations, and the polarisability is by Clausius and Mossotti's relation. A single permittivity is a mean over directions, and the single index and the reflectance follow from the mean electronic permittivity. The principal indices are listed lowest first, and the birefringence is their spread.", "Tensors have x along a and y in the plane of a and b, and a Born tensor is that of the atom at its site's listed position, with a row for each direction of the field. An element's sites are numbered in the structure's order.", "The listed frequencies are harmonic, at Γ and transverse, with each degenerate set given once. Stability away from Γ wasn't calculated.", "The remaining notes are on the crystal's structure and ground state.", "In our tests on oxides, the gap in r²SCAN with a U missed measured ones by 0.5 eV on average, and was about as often too wide as too narrow.", "r²SCAN+U can choose the wrong magnetic order, or give one to a crystal that really has none."], "caution": "Some of these results are doubtful; see the notes after them.", "values": {"static_permittivity": 11.7, "electronic_permittivity": 4.24, "ionic_permittivity": 7.45, "refractive_index": 2.06, "principal_refractive_indices": [1.942, 2.116, 2.116], "birefringence": 0.174, "reflectance_below_the_gap": 0.12, "electronic_polarisability_Å3_per_formula_unit": 18.0, "static_permittivity_tensor": [[11.1, 0, 0], [0, 11.1, 0], [0, 0, 12.9]], "electronic_permittivity_tensor": [[4.48, 0, 0], [0, 4.48, 0], [0, 0, 3.77]], "born_charges_e": [{"site": "Ba", "mean": 3.03, "tensor": [[2.83, -0.13, 0], [0.13, 2.83, 0], [0, 0, 3.41]]}, {"site": "Co", "mean": 3.72, "tensor": [[4.47, -0.36, 0], [0.36, 4.47, 0], [0, 0, 2.21]]}, {"site": "P", "mean": 4.35, "tensor": [[4.93, 1.86, 0], [-1.86, 4.93, 0], [0, 0, 3.21]]}, {"site": "O1", "mean": -2.15, "tensor": [[-1.88, -0.32, 0], [0.32, -1.88, 0], [0, 0, -2.68]]}, {"site": "O2", "mean": -1.86, "tensor": [[-2.7, -1.49, -1.04], [-0.62, -1.77, -0.27], [-0.69, -0.36, -1.11]]}], "infrared_active_frequencies_cm-1": [84, 97, 196, 323, 340, 434, 461, 528, 629, 941, 959, 1040], "permittivity_that_each_adds": [2.7, 0.91, 0.67, 0.03, 1.26, 0.02, 0.35, 0.09, 0.27, 0.94, 0.05, 0.17], "other_optical_frequencies_cm-1": [175, 245, 259, 381, 442, 516, 591, 939, 959, 1108], "highest_polar_longitudinal_frequency_cm-1": 1117}, "structure": {"cell": {"a": 4.715, "c": 22.67}, "sites": [["Ba", "3a", 0, 0, 0], ["Co", "3b", 0, 0, 0.5], ["P", "6c", 0, 0, 0.2346], ["O", "6c", 0, 0, 0.3018], ["O", "18f", 0.0042, 0.3696, 0.8817]], "relaxed_in": "r²SCAN+U (U = 2.3 eV on Co)", "starting_structure": "a calculated one from the Alexandria database"}, "ground_state": {"method": "r²SCAN+U", "program": "dft", "energy_above_hull_meV_per_atom": 91, "magnetic_order": "antiferromagnetic"}, "notes_on_the_results": {"notes": ["Of the 7.45 that the ions add to the mean permittivity, 2.70 comes from the vibration at 84 cm⁻¹ (kinetic energy 64% Ba and 22% O), 1.26 from that at 340 cm⁻¹ (68% O and 31% Co) and 0.94 from that at 941 cm⁻¹ (66% O and 34% P). The polar vibrations' mean frequency, weighted by what each adds and taken over inverse squares, is 121 cm⁻¹.", "The lowest optical vibration's kinetic energy is 64% Ba and 22% O, and the highest one's 59% O and 41% P.", "Where the gap without exact exchange is narrow or closed, as it is here, HSE06's electronic permittivity can be far off.", "The structure's symmetry forbids piezoelectricity.", "For comparison, the crystal was relaxed again and calculated wholly in PBEsol, with a U of 3.32 eV on Co. Its volume there is 1.3% smaller. Its gap on the k-mesh is then 0.86 eV. That gives a mean electronic permittivity of 5.77 and a static one of 14.8, with the lowest vibration at 76 cm⁻¹. That relaxation, and any run in PBEsol with phonons or Berry phases, count in this record's times, but not in its values."]}, "run_times": {"this_property": ["r²SCAN+U finite-difference Γ-point phonons with their ground state (24 atoms, 84 k-points, spin-polarised): 20 min on 16 vCPUs (Intel Xeon).", "r²SCAN+U single point with Berry-phase polarisation, 37 runs (24 atoms, 200 k-points, spin-polarised): 37 s to 2.2 min each on 16 vCPUs, summing to 54 min.", "HSE06 single point (24 atoms, 36 k-points, spin-polarised): 7.4 min on 16 vCPUs (AMD EPYC).", "HSE06 DFPT permittivity and Born charges with their ground state (24 atoms, 36 k-points, further k-points of its own for the field's response, spin-polarised): 9.0 min on 32 vCPUs (Intel Xeon).", "PBEsol+U single point, 4 runs (24 atoms, spin-polarised): from 10 s (16 k-points, light settings) to 20 s (36 k-points) on 4 vCPUs (AMD EPYC), summing to 60 s.", "PBEsol+U single point (24 atoms, 128 k-points, spin-polarised): 18 s on 16 vCPUs (AMD EPYC).", "PBEsol+U search for the lowest filling of the orbitals, 2 runs (24 atoms, 12 k-points, spin-polarised, light settings): 10 to 42 s each on 4 vCPUs (AMD EPYC).", "PBEsol+U relaxation (24 atoms, 72 k-points, spin-polarised, 7 steps): 26 s on 16 vCPUs (AMD EPYC).", "PBEsol+U single point with band energies, 2 runs (24 atoms, 128 k-points, spin-polarised): 23 s (bands at 37 k-points) and 42 s (bands at 251 k-points) on 16 vCPUs (AMD EPYC).", "PBEsol+U DFPT Γ-point phonons, permittivity and Born charges with their ground state (24 atoms, 84 k-points, further k-points of its own for the field's response, spin-polarised): 1.8 min on 16 vCPUs (AMD EPYC).", "Together these used 28 vCPU-hours."]}}